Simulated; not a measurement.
{"formula": "C14H14B2N2NiO8S4", "space_group": "P-1", "property": "electric field gradients and quadrupole couplings", "method": {"name": "r²SCAN+rVV10", "program": "our DFT code", "known_error": "In our tests on 74 crystals, 83 quadrupole couplings of various elements lay typically 10% from the measured ones, and within 25% four times in five, though small ones can be far off."}, "notes": ["The gradients are for atoms at rest. Vzz is the tensor's principal value of largest size. A coupling is the size of eQVzz/h, for the isotope's tabulated quadrupole moment Q (Stone, IAEA, INDC(NDS)-0833, 2021). A site's number counts its element's sites in the structure's order.", "The gradient at Ni is less sure than the known error says. In our repeats of gradients over 0.3 × 10²¹ V/m² that passed our other checks, our DFT code's and VASP's sizes differed by over a quarter at 17 of 48 sites of Ni and 12 of 44 of Ir, against 4% of all others.", "Our tests had no ²H, and no ¹⁴N in a molecule. Where water or a CH₃, NH₃ or NH₄ group turns, a measured coupling is an average, and can be far smaller."], "caution": "Some of these results are doubtful; see the notes after them.", "structure": {"cell": {"a": 3.745, "b": 9.997, "c": 13.214, "alpha": 101.02, "beta": 96.79, "gamma": 96.03}, "sites": [["N", "2i", 0.0308, 0.4158, 0.7451], ["H", "2i", 0.1228, 0.8872, 0.674], ["H", "2i", 0.1567, 0.6473, 0.1283], ["H", "2i", 0.151, 0.5076, 0.7942], ["H", "2i", 0.2142, 0.4747, 0.6172], ["H", "2i", 0.2657, 0.3291, 0.3625], ["H", "2i", 0.37, 0.9307, 0.4241], ["H", "2i", 0.43, 0.879, 0.236], ["Ni", "1a", 0, 0, 0], ["B", "2i", 0.0146, 0.7567, 0.5394], ["C", "2i", 0.0754, 0.7324, 0.4216], ["C", "2i", 0.0675, 0.3922, 0.6438], ["C", "2i", 0.144, 0.6775, 0.2109], ["C", "2i", 0.2563, 0.831, 0.3769], ["C", "2i", 0.292, 0.8036, 0.2717], ["C", "2i", 0.358, 0.2546, 0.1716], ["C", "2i", 0.494, 0.2836, 0.073], ["O", "2i", 0.1764, 0.8774, 0.6029], ["O", "2i", 0.2024, 0.3436, 0.4337], ["O", "2i", 0.2906, 0.6122, 0.9211], ["O", "2i", 0.4485, 0.3422, 0.2529], ["S", "2i", 0.0915, 0.1013, 0.1628], ["S", "2i", 0.3436, 0.1647, 0.9603]], "relaxed_in": "r²SCAN+rVV10", "starting_structure": "a measured one from the Crystallography Open Database"}, "values": {"sites": {"N": {"Vzz_1e21_V_per_m2": 1.83, "asymmetry": 0.7, "isotope": "14N", "quadrupole_coupling_size_MHz": 0.903, "highest_NQR_line_MHz": 0.836}, "H1": {"Vzz_1e21_V_per_m2": 3.89, "asymmetry": 0.07, "isotope": "2H", "quadrupole_coupling_size_MHz": 0.269, "highest_NQR_line_MHz": 0.206}, "H2": {"Vzz_1e21_V_per_m2": 2.7, "asymmetry": 0.07, "isotope": "2H", "quadrupole_coupling_size_MHz": 0.186, "highest_NQR_line_MHz": 0.143}, "H3": {"Vzz_1e21_V_per_m2": 2.44, "asymmetry": 0.1, "isotope": "2H", "quadrupole_coupling_size_MHz": 0.169, "highest_NQR_line_MHz": 0.131}, "H4": {"Vzz_1e21_V_per_m2": 2.78, "asymmetry": 0.06, "isotope": "2H", "quadrupole_coupling_size_MHz": 0.192, "highest_NQR_line_MHz": 0.147}, "H5": {"Vzz_1e21_V_per_m2": 3.21, "asymmetry": 0.06, "isotope": "2H", "quadrupole_coupling_size_MHz": 0.222, "highest_NQR_line_MHz": 0.17}, "H6": {"Vzz_1e21_V_per_m2": 2.81, "asymmetry": 0.02, "isotope": "2H", "quadrupole_coupling_size_MHz": 0.194, "highest_NQR_line_MHz": 0.147}, "H7": {"Vzz_1e21_V_per_m2": 2.85, "asymmetry": 0.05, "isotope": "2H", "quadrupole_coupling_size_MHz": 0.197, "highest_NQR_line_MHz": 0.15}, "Ni": {"Vzz_1e21_V_per_m2": -15.6, "asymmetry": 0.1, "isotope": "61Ni", "quadrupole_coupling_size_MHz": 61.2, "highest_NQR_line_MHz": 30.6}, "B": {"Vzz_1e21_V_per_m2": 2.95, "asymmetry": 0.28, "Vzz_axis": "at 90° to its shortest bond (to O)", "isotope": "11B", "quadrupole_coupling_size_MHz": 2.9, "highest_NQR_line_MHz": 1.47}, "C1": {"Vzz_1e21_V_per_m2": 3.81, "asymmetry": 0.58}, "C2": {"Vzz_1e21_V_per_m2": -3.82, "asymmetry": 0.83}, "C3": {"Vzz_1e21_V_per_m2": -3.52, "asymmetry": 0.84}, "C4": {"Vzz_1e21_V_per_m2": 4.63, "asymmetry": 0.07}, "C5": {"Vzz_1e21_V_per_m2": 3.21, "asymmetry": 0.17}, "C6": {"Vzz_1e21_V_per_m2": 3.64, "asymmetry": 0.27}, "C7": {"Vzz_1e21_V_per_m2": 3.24, "asymmetry": 0.19}, "O1": {"Vzz_1e21_V_per_m2": 11.4, "asymmetry": 0.2, "isotope": "17O", "quadrupole_coupling_size_MHz": 7.04, "highest_NQR_line_MHz": 2.1}, "O2": {"Vzz_1e21_V_per_m2": 10.1, "asymmetry": 0.05, "isotope": "17O", "quadrupole_coupling_size_MHz": 6.22, "highest_NQR_line_MHz": 1.87}, "O3": {"Vzz_1e21_V_per_m2": -13.5, "asymmetry": 0.18, "isotope": "17O", "quadrupole_coupling_size_MHz": 8.37, "highest_NQR_line_MHz": 2.49}, "O4": {"Vzz_1e21_V_per_m2": -13.0, "asymmetry": 0.26, "isotope": "17O", "quadrupole_coupling_size_MHz": 8.04, "highest_NQR_line_MHz": 2.38}, "S1": {"Vzz_1e21_V_per_m2": 13.7, "asymmetry": 0.15, "isotope": "33S", "quadrupole_coupling_size_MHz": 22.9, "highest_NQR_line_MHz": 11.5}, "S2": {"Vzz_1e21_V_per_m2": 12.8, "asymmetry": 0.15, "isotope": "33S", "quadrupole_coupling_size_MHz": 21.6, "highest_NQR_line_MHz": 10.8}}}, "ground_state": {"method": "r²SCAN+rVV10", "program": "our DFT code", "energy_above_hull_meV_per_atom": 224, "magnetic_order": "none"}, "notes_on_the_results": {"notes": ["By Löwdin's projections, B's p orbital along the axis of Vzz holds 0.49 electrons, and the two across it 0.66 each on average. These counts move charge from anions to cations, so they compare only between sites with like neighbours, and to about 0.03 electron. In our tests an imbalance of under 0.2 electron followed the gradient poorly.", "Where the asymmetry is near 1, Vzz's sign and axis say little.", "The remaining notes are on the crystal's structure and ground state.", "Its volume ends 6% smaller than in the measured structure from which it began. The calculation leaves out thermal and zero-point expansion.", "In our tests on crystals of molecules, so narrow a gap in r²SCAN+rVV10 was typically 40 to 50% narrower than HSE06's."]}, "run_times": {"this_property": ["Our DFT code, r²SCAN+rVV10 single point with electric field gradients (45 atoms, 96 k-points): 25 s on 16 vCPUs (AMD EPYC).", "Our DFT code, r²SCAN+rVV10 single point (45 atoms, 96 k-points): 43 s on 16 vCPUs (AMD EPYC).", "Together these used 18 vCPU-minutes."]}}